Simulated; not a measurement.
{"formula": "La2PtAl6Ge4", "space_group": "R-3m", "property": "plasma frequency and Fermi velocity", "method": {"name": "r²SCAN", "program": "The DFT code and BoltzTraP2 26.3.1", "known_error": "In our tests on 28 metals, its plasma frequencies missed the measured ones by 13% in the median and were mostly too high, most of all in the magnets Fe and FeSn, at 1.7 and 2.6 times the measured."}, "notes": ["BoltzTraP2 interpolated the bands from 228 irreducible k-points. The sums over the Fermi surface are at 300 K, without spin–orbit coupling. The plasma frequency is Drude's, unscreened. All electrons are taken to have one mean free path λ, which isn't calculated. Correlations that make electrons heavier are left out."], "values": {"plasma_frequency_eV": 3.51, "rms_fermi_velocity_1e5_m_per_s": 6.64, "resistivity_times_mean_free_path_1e-16_ohm_m2": 27.7, "lowest_plasma_frequency_eV": 1.96, "highest_plasma_frequency_eV": 4.07, "resistivity_times_mean_free_path_along_best_axis_1e-16_ohm_m2": 21.0, "resistivity_times_mean_free_path_along_worst_axis_1e-16_ohm_m2": 77.6}, "structure": {"cell": {"a": 4.229, "c": 53.462}, "sites": [["La", "6c", 0, 0, 0.4322], ["Pt", "3a", 0, 0, 0], ["Al", "6c", 0, 0, 0.047], ["Al", "6c", 0, 0, 0.1842], ["Al", "6c", 0, 0, 0.32], ["Ge", "6c", 0, 0, 0.136], ["Ge", "6c", 0, 0, 0.2693]], "relaxed_in": "r²SCAN", "starting_structure": "a calculated one, made by putting other elements into a structure from the Materials Project or the Crystallography Open Database and relaxing it with the learned potential PET-OMat"}, "ground_state": {"method": "r²SCAN", "program": "dft", "energy_above_hull_meV_per_atom": 0, "magnetic_order": "none"}, "notes_on_the_results": {"notes": ["The plasma frequency is 4.07 eV in the ab plane and 1.96 along c, with a root mean square of 3.51. On their own k-mesh, these sums have 0.23 states per eV and atom at the Fermi level.", "The resistivity times λ is 21.0 × 10⁻¹⁶ Ω m² in the ab plane and 77.6 along c, with a harmonic mean of 27.7."]}, "run_times": {"this_property": ["r²SCAN single point with band energies, 5 runs (13 atoms, 196 k-points): from 7 s (bands at 33 k-points) to 24 s (bands at 320 k-points) on 16 vCPUs (AMD EPYC), summing to 88 s.", "BoltzTraP2, band interpolation and Boltzmann transport, 3 runs (13 atoms, 5 bands): from 4 s (33 irreducible k-points) to 4 s (228 irreducible k-points) on 4 vCPUs (AMD EPYC), summing to 12 s.", "Together these used 24 vCPU-minutes."]}}